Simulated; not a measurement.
{"formula": "BaAg2SiF8", "space_group": "P2/m", "property": "orbital make-up of the electronic states", "method": {"name": "r²SCAN, with Löwdin's projections of the states", "program": "our DFT code", "known_error": "In our tests on 61 crystals, our DFT code and VASP agreed within 0.05 eV on a centre and 1 point on a share nine times in ten, but another choice of orbitals often changes a share by 10 to 60% of itself, and typically moves a centre by 0.1 eV, or by 0.3 for an early metal's d and 0.7 for a metal's p."}, "notes": ["Our DFT code projects the states on free atoms' orbitals, made orthogonal by Löwdin's method, and our own script averages over energy, so counts and shares are approximate.", "A shell's centre is the mean energy of the middle 80% of its filled states, over all its element's atoms, and its marks are the means around their 10% and 90% points. Its count includes its share of the bonds, so a formally empty shell has one too.", "What a shell has below the lowest energy that is counted, as in the 2s bands of N, O and F, is left out, so its count can be short.", "Energies are from the valence-band top, and states are counted down to −12 eV, or −17 for Ba 5p. A shell may have gaps between its marks, so its centre is a mean and needn't be a level. Weight in a distant band can pull a mark far out, and the centre too.", "The shares of the highest filled and the lowest empty state are means over any states that are degenerate with them. Those within 0.3 eV can differ, since a flatter band nearby can outweigh that state.", "The empty d shell of Ba is projected on for the shares, and not for the counts.", "The d shell of Ba is wide enough to take in part of the neighbours' states, so its weight in the filled states can be too high.", "These states are calculated without spin–orbit coupling, which would split Ba 5p.", "The remaining notes are on the crystal's structure and ground state.", "r²SCAN puts Cu's and Ag's filled d levels too high, so such a compound's gap is typically 1 to 2 eV too narrow, and can close."], "caution": "Some of these results are doubtful; see the notes after them.", "values": {"filled_shells": {"Ag 4d": {"electrons_per_atom": 9.9, "centre_eV": -1.11, "lower_mark_eV": -2.6, "upper_mark_eV": -0.4}, "Ba 5p": {"electrons_per_atom": 5.9, "centre_eV": -10.93, "lower_mark_eV": -11.1, "upper_mark_eV": -9.6}, "Si 3p": {"electrons_per_atom": 0.6, "centre_eV": -6.78, "lower_mark_eV": -7.0, "upper_mark_eV": -5.4}, "F 2p": {"electrons_per_atom": 5.7, "centre_eV": -4.25, "lower_mark_eV": -6.8, "upper_mark_eV": -2.5}}, "shares_within_0.3_eV_of_the_valence_band_top_percent": {"Ag 4d": 74, "F 2p": 25, "the rest": 1}, "shares_within_0.3_eV_of_the_conduction_band_bottom_percent": {"F 2p": 5, "Ba 5d": 3, "Ag 4d": 2, "the rest": 90}, "shares_of_the_highest_filled_state_percent": {"Ag 4d": 72, "F 2p": 27}, "shares_of_the_lowest_empty_state_percent": {"F 2p": 4, "Ba 5d": 3, "Ag 4d": 2, "the rest": 92}}, "structure": {"cell": {"a": 4.497, "b": 7.4, "c": 5.421, "beta": 98.99}, "sites": [["Ag", "2i", 0, 0.2618, 0], ["Ba", "1g", 0.5, 0, 0.5], ["Si", "1h", 0.5, 0.5, 0.5], ["F", "2m", 0.0488, 0, 0.7603], ["F", "2n", 0.1703, 0.5, 0.302], ["F", "4o", 0.375, 0.3348, 0.677]], "relaxed_in": "r²SCAN", "starting_structure": "a calculated one from the Alexandria database"}, "ground_state": {"method": "r²SCAN", "program": "our DFT code", "energy_above_hull_meV_per_atom": 95, "magnetic_order": "none"}, "notes_on_the_results": {"notes": ["The highest energy at which Ba 5p holds most of the states is −10.58 eV, and the next band begins 1.60 eV above that.", "The rest of the states lies in shells that aren't named, such as most elements' outer s, or in no orbital, as between the atoms. At the conduction-band bottom it is so large that the named shells are a poor description. Most metals' empty p shells aren't projected on, so their neighbours' counts and shares take in part of that weight."]}, "run_times": {"this_property": ["Our DFT code, r²SCAN single point with density of states, 2 runs (12 atoms, 120 k-points, 1,144-point k-mesh for the density of states): 18 to 21 s each on 16 vCPUs (AMD EPYC).", "Of these, the runs added for the analysis of the shells (methods run: r²SCAN) used 4.8 vCPU-minutes.", "Of these, the runs added for the analysis of the band edges (methods run: r²SCAN) used 5.6 vCPU-minutes.", "A calculation may also rest on runs that weren't added for it."]}}